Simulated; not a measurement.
{"step": "TiCpCl3* → TiCpCl2* + Cl*", "covered_by": "CH3*, 10 in the cell, or 7.3 a nm²", "abbreviations": {"Cp": "cyclopentadienyl, C5H5"}, "face": "γ-TiAl(110)", "about": "Part of a network of reactions for the thermal atomic layer deposition of TiAl on itself. The slab was cut from the crystal at rev-vdW-DF2's lattice (a = 2.808, c = 4.064 Å), and is 8.4 Å thick, with its lowest 57% of atoms held and Al outermost. Its indices are those of the usual four-atom cell, whose a is √2 times that one. In rev-vdW-DF2 it had the lowest surface energy, by only 1 to 3%, of 8 endings of 5 low-index faces that aren't polar, each in its smallest cell, at chemical potentials midway between those of the film's equilibria with its two neighbouring solids. In rev-vdW-DF2's tests of this slab with Cl, CO and an adatom, a finer k-mesh than the energies' moved an energy of adsorption by up to 0.02 eV (1.3%), a wider cell (where the site was the same) by 0.02 eV (1.4%), and more held layers by 0.09 eV (6.0%), where the percentages are of those energies' mean size. The film is taken to be this form of the crystal, though it may grow in another, or be amorphous. The clean slab has no moment in rev-vdW-DF2, but r²SCAN+rVV10 has a magnetic state that is 5 meV an atom lower, which isn't used.", "method": "Plane-wave PAW DFT in our DFT code. rev-vdW-DF2 made the structures and vibrations, from starts that learned potentials proposed, and r²SCAN+rVV10, optB88-vdW and RPBE are single points on those structures. optB88-vdW is close kin to rev-vdW-DF2, so their agreement shows little. RPBE has no dispersion, so it binds large fragments too weakly, to the slab and to each other. A star marks what is adsorbed. Energies are electronic, with no zero-point energy unless they say so. PET-MAD ran with D3 dispersion. The slab is Al48Ti36, with its lowest 48 atoms held, in a cell of 1.37 nm² by 27.5 Å, with a dipole correction. Its k-mesh is 2×2 shifted for structures and 3×3 for energies, which are extrapolated from a Gaussian smearing of 0.2 eV. Each energy had a search for lower electronic states. rev-vdW-DF2's also tested for a magnet, and the other methods have spin only where it found one. In a bond or a structure the slab's atoms are marked (s) and the layer's (l), and z is from the slab's highest atom under the layer alone. Atoms count as bonded within 1.22 times the sum of their covalent radii plus 0.1 Å, and hollows of different stacking aren't told apart. Wavenumbers are with the slab held still, so by the reduced mass the stretch of a bond to one of its atoms is too low, by up to about half where that atom is much the lighter. The layer is held still too, so the stretch of a heavy atom's bond to one of its light atoms can be several times too low. The layer's copies are spectators, and whatever the equation names is added to them. Every structure has that same count, which stay whole on the slab but are arranged anew, and its energy is taken against the layer alone, as its own search arranged it, which needn't be the lowest way. What is added can squeeze the spectators into the rest of a small cell, which can cost more than on a wide face at this coverage. Only a metal atom that is added, bare or in a complex, may bond to spectators, and not if one of its ligands is their like. Any other bond to one counts as another species, and so as another step. Whether such a layer would form, or last at a process's temperature, isn't tested here. Each reactant and product is at its lowest found, in a cell of its own with the whole layer. But TiCpCl3* was sought by landing the free molecule, so a lower form may lie behind a barrier. A path may pass through such a form, and the values still count from the given one.", "the_layer_alone_in_rev-vdW-DF2": {"copies_by_their_bonds": {"C to 1 Al": 8, "C to 1 Al and 2 Ti; H to 1 Ti (×2)": 2}, "it_rebuilds_the_face": "It moves atoms of the slab by up to about 1.2 Å."}, "search": "The learned potential PET-MAD began 18 scans and 40 guesses with the bonds half made, tried tops in 64 further arrangements of the spectators, and refined the lowest. DFT tried 3 of its lowest paths, and a lower one may exist. Moves between sites, of the spectators too, are taken to be faster than the step.", "known_errors": ["Against 15 barriers of small molecules on Ru, Rh, Ir and NiAl, derived from measurements (three are those of functionals that match molecular beams, one of them RPBE), the mean absolute error was 0.41 eV (46% of the mean size) in rev-vdW-DF2, 0.50 (55%) in r²SCAN+rVV10, 0.35 (39%) in optB88-vdW and 0.16 (18%) in RPBE. On average rev-vdW-DF2 put the 7 from the gas 0.56 eV (77%) too low, the 5 splittings on the surface 0.29 eV (31%) too low and the 3 recombinations 0.28 eV (22%) too high. In rev-vdW-DF2, 29 differences between them of over 0.2 eV (0.87 on average) were 58% off, and 86% had the right sign. So rev-vdW-DF2 missed our pass mark (0.2 eV and 25%, with differences under 50% off and 85% right in sign). RPBE met it. Trends between faces are barely tested. No measured case had a halogen, a precursor or a large ligand, or was on Mo or a silicide.", "In all 26 whole reactions that were checked against tabulated enthalpies (of metal halides, carbonyls and RuO₄), all four methods put the way from the gaseous precursor to the film too far uphill, by a mean 1.6 to 1.9 eV a molecule (47% to 57% of the mean size). Their spread doesn't show this error, and how it's shared among the steps is unknown.", "That check is of clean faces. Among spectators only two values were checked, water's binding among O on Ru and CO's barrier to burning among O on Rh (with 0.44 of a layer, against the measured 0.5), and the mean absolute error was 0.18 eV (20% of the mean size) in rev-vdW-DF2, 0.33 (37%) in r²SCAN+rVV10, 0.18 (21%) in optB88-vdW and 0.27 (30%) in RPBE. These are too few for a pass.", "A lower arrangement may exist. A fragment that is no step's reactant has seldom had such a start.", "Of 161 random states and tops on covered faces, a search twice as long from another seed found one lower by over 0.1 eV for 29 (18%), by 1.12 eV at most, and only a higher one for 25. It found one for 1 of the 2 that had none.", "In 14 random cases with no spin in the narrower cells, VASP's r²SCAN+rVV10 gave the saddles' heights over their two ends within 0.008 eV of this program's on average (1.0% of their mean size), and 0.04 eV at worst."], "outcome": "The top is a saddle that was converged on DFT's forces, with a negative curvature along its mode. DFT relaxations from its two sides gave the structures before and after it. Those could stop at 0.05 eV/Å, so either may be a shelf and no true minimum.", "top_above_the_reactants_eV": {"covered": {"rev-vdW-DF2": 1.15, "optB88-vdW": 1.18, "RPBE": 1.65}}, "top_above_the_free_molecule_eV": {"covered": {"rev-vdW-DF2": 0.22, "optB88-vdW": 0.02, "RPBE": 2.2, "signs": "too near zero to tell"}}, "rates": {"about": "By transition-state theory, at kT/h over the highest in free energy of the top and the two sides, with no tunnelling, diffusion or count of equivalent paths. Where two fragments meet, a constant is per site, and is to be multiplied by both coverages. The adsorbate's atoms vibrate harmonically on a rigid slab, with imaginary modes and those under 50 cm⁻¹ raised to that, which understates the entropy of what is loosely bound. They leave out the layer's own vibrations and the entropy of its arrangements. The products apart have no energy here, so no rise to them is counted.", "°C": [200, 300, 400], "forward": {"rev-vdW-DF2_zero_point_change_to_the_top_eV": -0.01, "rev-vdW-DF2_prefactor_over_the_top_at_300_°C_per_s": "6.6e+11", "log10_rate_constant_per_s": {"rev-vdW-DF2": [-0.3, 1.8, 3.3], "r²SCAN+rVV10": [-0.9, 1.3, 2.9], "optB88-vdW": [-0.6, 1.5, 3.1], "RPBE": [-5.6, -2.6, -0.4], "range": [5.3, 4.4, 3.7], "range_without_RPBE": [0.6, 0.5, 0.4]}}, "from_the_gas": {"about": "Of an ideal gas that is trapped at every collision, and then either leaves or takes this step, on 15 sites a nm². It assumes a free way to where the path begins, which may be a ready hole in the layer, so the real chance may be orders of magnitude lower.", "collisions_per_site_and_s_at_10_Pa": [5500.0, 5000.0, 4600.0], "log10_chance_per_collision_if_the_way_in_is_free": {"rev-vdW-DF2": [-8.2, -7.6, -7.2], "r²SCAN+rVV10": [-8.6, -8.0, -7.5], "optB88-vdW": [-6.0, -5.8, -5.7], "RPBE": [-29.2, -25.0, -22.0], "range": [23.2, 19.2, 16.3], "range_without_RPBE": [2.6, 2.2, 1.8]}}}, "in_rev-vdW-DF2": {"apart": {"TiCpCl3*": "Cl to 1 Al (×2)"}, "along_the_path": {"before": {"eV_against_the_top_on_the_structures_mesh": -1.15, "parting_Ti1–Cl13_Å": 2.38, "bonded": "Cl to 1 Al (×2)"}, "top": {"eV_against_the_top_on_the_structures_mesh": 0.0, "parting_Ti1–Cl13_Å": 2.88, "bonded": "Ti to 1 Al; Cl to 1 Al (×3)"}, "after": {"eV_against_the_top_on_the_structures_mesh": -0.74, "parting_Ti1–Cl13_Å": 4.24, "bonded": "Ti to 1 Al; Cl to 1 Al (×2); Cl to 1 Al and 2 Ti"}}, "at_the_top": {"bonds_to_the_slab_Å": {"Ti1–Al(s)": [3.08], "Cl12–Al(s)": [2.51], "Cl13–Al(s)": [2.29], "Cl14–Al(s)": [2.37]}, "own_bonds_Å": {"Ti1–C2": 2.38, "Ti1–C4": 2.36, "C2–C4": 1.42, "Ti1–C6": 2.33, "C4–C6": 1.42, "Ti1–C8": 2.33, "C6–C8": 1.43, "Ti1–C10": 2.36, "C2–C10": 1.42, "C8–C10": 1.42, "Ti1–Cl12": 2.45, "Ti1–Cl13": 2.88, "Ti1–Cl14": 2.41}, "bader_charge_e": -1.26, "bader_charges_e": {"Ti1": 1.49, "C2": -0.14, "C4": -0.13, "C6": -0.14, "C8": -0.15, "C10": -0.14, "Cl12": -0.77, "Cl13": -0.84, "Cl14": -0.77}, "work_function_eV": {"the_layer_alone": 4.44, "with_it": 4.09}, "moment_of_the_cell_μB": 1.4, "wavenumbers_cm-1": "89i 36 55 62 70 90 94 118 132 160 165 207 220 251 253 283 324 359 591 593 792 804 811 824 828 885 901 1003 1008 1052 1055 1121 1249 1352 1362 1422 1425 3127 3134 3144 3146 3157", "to_the_nearest_spectators_Å": ["Ti1–H(l) 2.63", "Ti1–H(l) 3.05", "Cl13–C(l) 3.07"], "structure_Å": "Ti1 0.00 0.00 2.35; C2 0.18 -1.46 4.22; H3 -0.07 -2.52 4.13; C4 -0.72 -0.42 4.56; H5 -1.78 -0.54 4.77; C6 -0.01 0.80 4.54; H7 -0.42 1.79 4.73; C8 1.34 0.51 4.18; H9 2.14 1.24 4.06; C10 1.45 -0.89 3.99; H11 2.35 -1.43 3.70; Cl12 -2.39 0.03 1.83; Cl13 2.32 -0.56 0.75; Cl14 0.20 2.34 1.81; Al(s) 0.50 -0.58 -0.63; Al(s) -2.88 -0.52 -0.57; Al(s) 0.75 2.27 -0.50; H(l) 0.91 -2.43 1.90; H(l) -1.72 -2.52 2.38; C(l) 2.91 2.33 -0.08"}}, "notes": ["The clean face's top is no saddle.", "In RPBE the reactant lies above the free molecule at this structure, so barriers and rates from that state mean little there."], "doubts": ["The barrier to getting through the layer from the gas has no estimate here, and may be what limits this step.", "Some of these results are doubtful; see the notes after them."], "notes_on_the_results": {"doubts": ["TiCpCl3*, with the layer, moves an atom of the slab by about 1.45 Å, so it doesn't simply lie on the face as that was cut.", "TiCpCl3* has a moment, but r²SCAN+rVV10 would make the whole slab a magnet. So that method ran without spin, and its energy includes rev-vdW-DF2's change with spin, of -0.08 eV.", "TiCpCl3* has a moment in RPBE that differs from rev-vdW-DF2's by over 2 μB, so that energy may include the slab's own magnetism.", "TiCpCl3* on the clean face has a moment, but r²SCAN+rVV10 would make the whole slab a magnet. So that method ran without spin, and its energy includes rev-vdW-DF2's change with spin, of -0.10 eV.", "TiCpCl3* on the clean face has a moment in RPBE that differs from rev-vdW-DF2's by over 2 μB, so that energy may include the slab's own magnetism.", "The top, with the layer, moves an atom of the slab by about 1.59 Å, so it doesn't simply lie on the face as that was cut.", "The top has a moment, but r²SCAN+rVV10 would make the whole slab a magnet. So that method ran without spin, and its energy includes rev-vdW-DF2's change with spin, of -0.26 eV.", "The top is taken against the reactant's rearranged layer too.", "The clean face's top has a moment, but r²SCAN+rVV10 would make the whole slab a magnet. So that method ran without spin, and its energy includes rev-vdW-DF2's change with spin, of -0.16 eV.", "The clean face's top has a moment in RPBE that differs from rev-vdW-DF2's by over 2 μB, so that energy may include the slab's own magnetism."]}, "run_times": ["a search for a fragment's layers with the learned potential PET-MAD (172 atoms): 9,040 s on 16 vCPUs (AMD EPYC).", "anneals by molecular dynamics, and relaxations with a learned potential, and not DFT (124 atoms): 92 s on one shared H100.", "relaxations with a learned potential, and not DFT (124 atoms): 2 s on one shared H100.", "rev-vdW-DF2 relaxation of a slab in our DFT code, 5 runs (124 atoms): 102 to 389 s each on 16 vCPUs (AMD EPYC).", "rev-vdW-DF2 single point on a slab in our DFT code, with a search for lower electronic states, 6 runs (124 to 138 atoms): 22 to 1,202 s each on 16 vCPUs (AMD EPYC, Intel Xeon).", "a search for a fragment's poses with the learned potential PET-MAD (98 atoms): 738 s on 16 vCPUs (AMD EPYC).", "a search for a step's saddles with the learned potential PET-MAD, 2 runs (98 to 138 atoms): 1,968 to 2,487 s each on 16 vCPUs (AMD EPYC, Intel Xeon).", "a search for a fragment's poses among spectators with the learned potential PET-MAD (138 atoms): 1,228 s on 16 vCPUs (AMD EPYC).", "rev-vdW-DF2 search for a saddle and its ends in our DFT code, with the learned potential PET-MAD choosing the steps (138 atoms): 2,794 s on 16 vCPUs (Intel Xeon).", "r²SCAN+rVV10 single point on a slab in our DFT code, with a search for lower electronic states, 3 runs (124 to 138 atoms): 233 to 526 s each on 16 vCPUs (AMD EPYC, Intel Xeon).", "optB88-vdW single point on a slab in our DFT code, with a search for lower electronic states, 2 runs (124 atoms): 55 to 217 s each on 16 vCPUs (AMD EPYC, Intel Xeon).", "RPBE single point on a slab in our DFT code, with a search for lower electronic states, 2 runs (124 atoms): 40 to 154 s each on 16 vCPUs (AMD EPYC, Intel Xeon).", "rev-vdW-DF2 single point on a slab in our DFT code, with a search for lower electronic states (138 atoms): 165 s on 32 vCPUs (AMD EPYC).", "optB88-vdW single point on a slab in our DFT code, with a search for lower electronic states (138 atoms): 164 s on 32 vCPUs (AMD EPYC).", "RPBE single point on a slab in our DFT code, with a search for lower electronic states (138 atoms): 525 s on 32 vCPUs (Intel Xeon).", "rev-vdW-DF2 force constants of an adsorbate by finite differences in our DFT code, 3 runs (138 atoms): 582 to 773 s each on 16 vCPUs (AMD EPYC)."]}